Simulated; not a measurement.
{"formula": "Ba4TiSb4", "space_group": "P4_2/nmc", "property": "point defect", "of": {"defect": "Ba vacancy"}, "method": {"name": "r²SCAN+rVV10 supercell at one k-point, searched from several starting structures in PBEsol, corrected for its size, and set against HSE06's band edges", "program": "VASP 6.6.1, with our DFT code for the band edges and the permittivity, and pydefect 0.10.1 for the correction", "known_error": "This sort of defect wasn't checked systematically, but donors' levels deeper than 0.1 eV were 0.4 eV from measured ones on average, and anion vacancies' 0.6 eV, and localised holes were up to 0.8 eV too deep; formation energies were 0.5 eV off for Schottky and Frenkel pairs, nearly all in halides, and a like calculation of neutral oxygen vacancies was 0.8 eV off."}, "notes": ["Charges from +2 to −2 were calculated, in a supercell of 54 atoms whose images lie 10.0 Å apart. There, at one mean-value k-point, away from Γ, VASP relaxed 26 defect structures with PBEsol, and then, with r²SCAN+rVV10, the best at each charge that the defect held. A relaxation stops, often at its first step in the second functional, once it is predicted to gain under 4 meV more in the first or 8 meV in the second, and that gain is counted. One that runs out of steps may have up to 50 meV left. The size correction (after Kumagai and Oba) uses a static permittivity of 16.5 to 17.0 by axis.", "The remaining notes are on the crystal's structure and ground state.", "Without spin–orbit coupling, a narrow gap in r²SCAN+rVV10 of a compound of Sb, Te, Hg or Tl can be too wide as well as too narrow.", "With spin–orbit coupling a gap in r²SCAN+rVV10 is usually too narrow, so it needn't be nearer the real one than the gap without."], "caution": "Some of these results are doubtful; see the notes after them.", "structure": {"origin_choice": 2, "cell": {"a": 9.975, "c": 7.267}, "sites": [["Ba", "8g", 0.25, 0.0228, 0.5653], ["Ti", "2a", 0.75, 0.25, 0.75], ["Sb", "8g", 0.25, 0.5249, 0.0484]], "relaxed_in": "r²SCAN+rVV10", "starting_structure": "a calculated one from the Alexandria database"}, "values": {"host_band_gap_eV": 1.09, "stable_charges": [2, 0, -1, -2], "transition_levels": [{"charges": "+2/0", "above_valence_band_eV": 0.09, "below_conduction_band_eV": 1.0}, {"charges": "0/-1", "above_valence_band_eV": null, "below_conduction_band_eV": null}, {"charges": "-1/-2", "above_valence_band_eV": 0.37, "below_conduction_band_eV": 0.72, "kind": "hole localised at the defect"}], "formation_energy_with_fermi_level_at_valence_band_top_eV": {"+2": 2.53, "+1": 2.92, "0": 2.71, "-1": 2.83, "-2": 3.2}, "formation_energy_with_fermi_level_in_mid_gap_eV": 2.11, "growth_for_these_energies": {"favours_the_defect": "most", "chemical_potentials_from_elements_at_0_K_eV": {"Ba": -1.97}, "in_equilibrium_with": ["the phases into which the crystal would decompose, in its place", "solid Ba₅Sb₄ from the Materials Project", "solid Ti₁₀Sb₇ (structure by analogy)", "solid TiSb from the Materials Project"]}, "unpaired_electrons": {"+2": 0, "0": 0, "-1": 1, "-2": 0}, "capture_of_a_carrier": {"charge_before": 2, "captures": "electron", "zero_phonon_line_eV": 0.7, "relaxation_energy_eV": 0.34, "mean_phonon_energy_meV": 11, "huang_rhys_factor": 32.0, "classical_barrier_to_nonradiative_capture_eV": 0.09, "emission_peak_if_radiative_eV": 0.35, "emission_width_at_300_K_eV": 0.32}}, "ground_state": {"method": "r²SCAN+rVV10", "program": "our DFT code", "energy_above_hull_meV_per_atom": 17, "magnetic_order": "none"}, "notes_on_the_results": {"notes": ["Aligned by the mean electrostatic potential, HSE06's valence-band top lies 0.16 eV below r²SCAN+rVV10's, and its conduction-band bottom 0.13 eV above r²SCAN+rVV10's, whose gap is 0.79 eV with the supercell's settings. These values leave out spin–orbit coupling, which narrows the ground state's gap by 0.15 eV. Unless it is said below, a deep level stays put while those edges move, so its depth changes by that edge's shift.", "The level (+2/0) takes more than one electron at once (negative U), and there the charge +1 lies 0.30 eV higher. The level (0/−1) isn't settled, since if the localised hole comes out too deep, it comes out too near the valence band. The crossing (0/−2) doesn't depend on that, and lies 0.24 eV above the valence-band top. At the level (−1/−2) the hole is localised on a pair of Sb that were 4.25 Å apart. Its energy is taken from the orbital that it empties, in the distorted cell with that orbital filled, since r²SCAN would spread it out, and moves with the valence-band top from r²SCAN to HSE06. In our tests holes that spread this far over their neighbours came out 0.2 to 0.3 eV too deep in a cell of the usual size.", "At a charge of −2, its 6 nearest Sb (at first 3.54 to 3.79 Å away) move about 0.1 Å outwards, and its nearest Ti (at first 3.56 Å away) moves about 0.2 Å inwards. At a charge of 0, its 6 nearest Sb (at first 3.54 to 3.79 Å away) move by up to 0.4 Å outwards and 0.2 Å inwards, and its nearest Ti (at first 3.56 Å away) moves about 0.15 Å inwards. At a charge of +2, one Sb atom nearby moves 3.1 Å, into the empty site, and then has 1 Ti at 2.92 Å and 2 Sb at 2.97 to 3.08 Å. At a charge of −1 the defect has the localised hole. It is shared by two Sb, which close from 4.25 to 4.09 Å and hold 27% and 23% of its orbital.", "These energies put the crystal 17 meV per atom above its competing phases of other formulas, which is within the functional's error, so it is taken as level with them, which narrows the chemical potentials' range or fixes them.", "At a charge of +2 the defect can capture an electron from the conduction-band bottom, which frees 0.70 eV. The atoms then move, by 9.2 amu^½ Å in mass-weighted distance, and give 0.34 eV to phonons, so the emission peaks at 0.35 eV. Of that relaxation, 0.05 eV is the correction for the cell's size, mostly for the ions' polarisation beyond it. The motion and its forces are only those within the cell. By the forces that set off that motion, the phonons' mean energy is 11 meV, and so the Huang–Rhys factor is 32. That makes the band 0.14 eV wide at half its height in the cold, and 0.32 eV at 300 K. The two states' parabolas cross 0.09 eV up, which is the classical barrier to capture without light. Any error in HSE06's gap passes into these energies. This capture is at the level (+2/+1), 0.39 eV above the valence-band top and 0.70 eV below the conduction-band bottom. That isn't among the levels above, since the state at a charge of +1 misses being stable by 0.30 eV where it comes nearest. In that state, with one unpaired electron and 60% of the atoms' spin on one Ti, one Sb atom nearby moves 2.5 Å towards the site, and then has 1 Ti at 2.89 Å, 2 Sb at 3.05 to 3.10 Å and 2 Ba at 3.67 to 3.98 Å. Stiff modes rule the phonons' mean energy, so the Huang–Rhys factor is a lower bound. In our tests in GaN, this method's emission peaks were 0.15 to 0.9 eV too low.", "At a charge of 0 or above, the vacancy's holes can bond the anions around it in many ways. So further starting structures brought those anions together, or moved one towards the empty site. The most promising new structures, if any, were also relaxed in r²SCAN+rVV10, and count where it finds them clearly lower. A still lower one isn't ruled out. That near the valence-band top, and at so high a charge, (+2/0) may not lie in the gap at all, given the error of the correction for the cell's size.", "These numbers aren't settled, and are only for information. Counted from the valence-band top, the runs put the level (0/−1) at 0.12 eV.", "The level (+2/0) lies inside r²SCAN's own valence band, and would leave the gap if it moved with that edge to HSE06's. The charge −1 is stable by only 0.13 eV, which is within this method's error, so it may not be stable at all. At a charge of +2 it has in effect become Sb on Ba's site beside a vacancy of Sb. No barrier to that change was calculated, so a plain vacancy may persist, with other levels. Only the nearest neighbours are listed, so longer bonds may be left out.", "The remaining notes are on the crystal's structure and ground state.", "Another structure of this formula, one built by analogy with a form of Ba₄TiAs₄, in space group P-43n, lies 17 meV per atom below the crystal."]}, "run_times": {"this_property": ["Our DFT code, r²SCAN single point, 2 runs (18 atoms): 16 s (16 k-points) and 27 s (54 k-points) on 4 vCPUs (AMD EPYC).", "Our DFT code, r²SCAN single point with band energies, 3 runs (18 atoms, 54 k-points): from 12 s (bands at 9 k-points) to 19 s (bands at 38 k-points) on 16 vCPUs (AMD EPYC), summing to 43 s.", "Our DFT code, HSE06 single point with band energies (18 atoms, 36 k-points, bands at 5 k-points): 5.9 min on 32 vCPUs (Intel Xeon).", "Our DFT code, r²SCAN single point with band energies (18 atoms, 36 k-points, bands at 4 k-points): 32 s on 4 vCPUs (Intel Xeon).", "Our DFT code, r²SCAN DFPT Γ-point phonons, permittivity and Born charges with their ground state (18 atoms, 54 k-points, further k-points of its own for the field's response): 1.8 min on 16 vCPUs (AMD EPYC).", "pydefect, finite-size charge corrections, 32 runs: 1 to 3 s each on 4 vCPUs, summing to 74 s.", "Its runs, timed or not, include those on the perfect crystal, and any on an element, but not those behind its hull of competing phases."]}}